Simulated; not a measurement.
{"formula": "Ag3O2(SeO4)", "space_group": "Cmc2_1", "property": "electric field gradients and quadrupole couplings", "method": {"name": "r²SCAN", "program": "dft", "known_error": "In our tests on 74 crystals, none a known magnet or with a U, 83 quadrupole couplings lay typically 10% from the measured ones, but small ones can be far off, and in four salts with nearly degenerate d orbitals Fe's Mössbauer splittings were mostly 1.6 to 3 times too large."}, "notes": ["The gradients are for atoms at rest. Vzz is the tensor's principal value of largest size. A coupling is the size of eQVzz/h, for the isotope's tabulated quadrupole moment Q (Stone, IAEA, INDC(NDS)-0833, 2021). A site's number counts its element's sites in the structure's order.", "The gradients are those of the magnetic state, whose order, uneven filling of the orbitals or slight distortion can give a site a gradient or an asymmetry that the structure's symmetry forbids. Where it makes a site's atoms differ, the largest is given. An NQR line leaves out the hyperfine field of that order, which would split it.", "The remaining notes are on the crystal's structure and ground state.", "Without a U, r²SCAN can turn an insulating oxide or halide with moments into a metal.", "r²SCAN can give a metal moments that are too large, or that the real one lacks, and can choose the wrong order."], "caution": "Some of these results are doubtful; see the notes after them.", "values": {"sites": {"Ag1": {"Vzz_1e21_V_per_m2": -1.05, "asymmetry": 0.95}, "Ag2": {"Vzz_1e21_V_per_m2": -6.34, "asymmetry": 0.63}, "Se": {"Vzz_1e21_V_per_m2": 2.1, "asymmetry": 0.64}, "O1": {"Vzz_1e21_V_per_m2": 16.7, "asymmetry": 0.14, "Vzz_axis": "towards a neighbouring Se", "isotope": "17O", "quadrupole_coupling_size_MHz": 10.3, "highest_NQR_line_MHz": 3.09}, "O2": {"Vzz_1e21_V_per_m2": 17.9, "asymmetry": 0.29, "Vzz_axis": "along b (towards a neighbouring Se)", "isotope": "17O", "quadrupole_coupling_size_MHz": 11.1, "highest_NQR_line_MHz": 3.28}, "O3": {"Vzz_1e21_V_per_m2": 16.2, "asymmetry": 0.55, "Vzz_axis": "towards a neighbouring Se", "isotope": "17O", "quadrupole_coupling_size_MHz": 10.0, "highest_NQR_line_MHz": 2.85}, "O4": {"Vzz_1e21_V_per_m2": -7.88, "asymmetry": 0.4, "Vzz_axis": "at 74° to its shortest bond (to Ag)", "isotope": "17O", "quadrupole_coupling_size_MHz": 4.88, "highest_NQR_line_MHz": 1.42}}}, "structure": {"cell": {"a": 8.808, "b": 11.22, "c": 5.705}, "sites": [["Ag", "4a", 0, 0.0248, 0], ["Ag", "8b", 0.2122, 0.3784, 0.017], ["Se", "4a", 0, 0.3376, 0.5055], ["O", "4a", 0, 0.2817, 0.7738], ["O", "4a", 0, 0.4835, 0.5062], ["O", "8b", 0.1528, 0.2878, 0.3627], ["O", "8b", 0.1606, 0.0131, 0.2537]], "relaxed_in": "r²SCAN", "starting_structure": "a calculated one from the Alexandria database"}, "ground_state": {"method": "r²SCAN", "program": "dft", "energy_above_hull_meV_per_atom": 87, "magnetic_order": "antiferromagnetic"}, "notes_on_the_results": {"notes": ["By Löwdin's projections, O1's p orbital along the axis of Vzz holds 1.37 electrons, and the two across it 1.80 each on average; O2's p orbital along the axis of Vzz holds 1.37 electrons, and the two across it 1.81 each on average; O3's p orbital along the axis of Vzz holds 1.39 electrons, and the two across it 1.80 each on average. These counts move charge from anions to cations, so they compare only between sites with like neighbours, and to about 0.03 electron. In our tests such counts followed large changes of a gradient, but not always those of about 10%.", "At Ag1, Ag2 and Se, a coarser mesh of k-points may change the gradient by up to a quarter, or by 0.04 × 10²¹ V/m² where it is small.", "Where the asymmetry is near 1, Vzz's sign and axis say little."]}, "run_times": {"this_property": ["r²SCAN single point with electric field gradients, 2 runs (20 atoms, spin-polarised): 2.5 min (288 k-points) and 5.3 min (720 k-points) on 16 vCPUs (AMD EPYC).", "r²SCAN single point (20 atoms, 288 k-points, spin-polarised): 3.3 min on 16 vCPUs (AMD EPYC).", "Together these used 3.0 vCPU-hours."]}}